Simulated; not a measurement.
{"formula": "Ba2TaMoO6", "space_group": "Fm-3m", "property": "band gap and magnetic moments under pressure", "method": {"name": "r²SCAN+U (U = 2.7 eV on Mo), from cells of slightly less and more volume with the shape and atoms relaxed, at 0 K", "program": "dft", "known_error": "In our tests of r²SCAN on nine mostly stiff crystals without moments, the gap's dE/d ln V was on average 1.0 eV from the measured one and its dE/dP 7 meV per GPa, though a soft crystal's error per GPa can be many times that, and those tests say nothing of a magnet's slopes."}, "notes": ["The slopes leave out spin–orbit coupling, which can change them.", "The remaining notes are on the crystal's structure and ground state.", "The gap in r²SCAN+U may be too narrow, but a U on Mo or W can also open a gap in a crystal that is really a metal.", "r²SCAN+U can choose the wrong magnetic order, or give one to a crystal that really has none."], "caution": "The crystal's structure or ground state is in some doubt; see the notes after the results.", "structure": {"cell": {"a": 8.233}, "sites": [["Ba", "8c", 0.25, 0.25, 0.25], ["Ta", "4a", 0, 0, 0], ["Mo", "4b", 0.5, 0.5, 0.5], ["O", "24e", 0.242, 0, 0]], "relaxed_in": "r²SCAN+U (U = 2.7 eV on Mo)", "starting_structure": "a calculated one from the Alexandria database"}, "values": {"gap_slope_with_pressure_meV_per_GPa": -30.4, "gap_slope_with_log_volume_eV": 5.15, "least_direct_gap_slope_with_log_volume_eV": 4.2, "log_moment_slope_with_log_volume": 0.28, "hydrostatic_bulk_modulus_GPa": 169}, "ground_state": {"method": "r²SCAN+U", "program": "dft", "energy_above_hull_meV_per_atom": 0, "band_gap_eV": 1.88, "band_gap_with_spin_orbit_eV": 1.88, "magnetic_order": "antiferromagnetic"}, "notes_on_the_results": {"notes": ["With 2% less and more volume (steps of 0.02 in ln V), and the shape and atoms relaxed, in the same magnetic order, the pressure changes by +3.54 and −3.23 GPa, which is a bulk modulus of 169 GPa.", "The r²SCAN+U gap changes by −105 meV when squeezed and by +101 meV when stretched, so dE/d ln V is 5.15 eV and dE/dP is −30.4 meV per GPa.", "The least direct gap changes by −85 meV when squeezed and by +83 meV when stretched, so its dE/d ln V is 4.20 eV and its dE/dP is −24.8 meV per GPa.", "The integral of the spin density's size, which is 0.30 μB per atom, changes by −0.58% when squeezed and by +0.56% when stretched, so d ln m/d ln V is 0.28.", "The remaining notes are on the crystal's structure and ground state.", "The lowest calculated mixture of competing phases rests on the fitted energy of Mo, with which that metal's compounds are usually off by 0.1 eV for each of its atoms, and seldom by over 0.3. Alloys and other metal-rich compounds of Mo are left out in r²SCAN+U, and one of them might lower the mixture."]}, "run_times": {"this_property": ["r²SCAN+U relaxation in a fixed cell, 5 runs (20 atoms, 150 k-points, spin-polarised): from 12 s (1 step) to 16 s (3 steps) on 16 vCPUs (AMD EPYC), summing to 68 s.", "r²SCAN+U single point with band energies, 3 runs (20 atoms, 150 k-points, bands at 17 k-points, spin-polarised): 13 s each on 16 vCPUs (AMD EPYC), summing to 39 s.", "Together these used 29 vCPU-minutes."]}}